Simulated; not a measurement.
{"formula": "BaTaTeO6", "space_group": "P-31c", "property": "relaxed structure and formation energy", "method": {"name": "r²SCAN", "program": "our DFT code", "known_error": "On oxides and halides in our tests, it missed measured formation enthalpies by 0.07 eV per atom and volumes by 1% on average. Its competing phases and elements may have used any of our builds. Put on one zero, their energies agreed within 0.13 meV per atom in nine of ten, but about one magnetic run in fifty ended in another state."}, "notes": ["A learned potential took the relaxation's first steps, and DFT finished it. No distortion of lower symmetry was looked for, except any that an order of spins or orbitals brings, so the crystal may be unstable against one.", "The values with spin–orbit coupling rest on a further run, with no atom moved. All the others leave it out. In our tests on six compounds, our DFT code and VASP differed by 0.01 eV per atom on average in the coupling's effect on the formation energy.", "The hull is built from a list of measured and predicted phases of these elements, in the same method. Most of those were relaxed by a learned potential and then loosely by DFT, which in a few left the potential's cell as it was.", "In our tests the cohesive energies of 22 transition metals missed by 0.4 eV per atom on average, and a compound carries its elements' errors in proportion.", "The states at the Fermi level are averaged over about 0.1 eV.", "The formation energy is relative to bcc Ba, bcc Ta, trigonal Te and O₂ molecules.", "Our list of phases has no other structure of this formula, so none was compared."], "caution": "Some of these results are doubtful; see the notes after them.", "values": {"formation_energy_eV_per_atom": -2.353, "energy_above_hull_meV_per_atom": 133, "cohesive_energy_eV_per_atom": 5.61, "band_gap_eV": 0.0, "states_at_fermi_level_per_eV_per_atom": 0.26, "unenhanced_sommerfeld_coefficient_mJ_per_K2_per_mol_of_atoms": 0.61, "density_g_per_cm3": 6.18, "volume_Å3_per_atom": 16.17, "magnetic_order": "none", "formation_energy_with_spin_orbit_eV_per_atom": -2.343, "band_gap_with_spin_orbit_eV": 0.0, "states_at_fermi_level_with_spin_orbit_per_eV_per_atom": 0.26, "dimensions_of_bonding": 3, "is_polar": false, "nearest_neighbours_Å": {"Ta–O": 2.0, "Te–O": 2.04, "Ba–O": 2.75}, "neighbours": {"Ba": "6 O at 2.75 Å [BaO₆ octahedron, angles 86 to 94°; 6 more O at 3.70 Å]", "Ta": "6 O at 2.00 Å [TaO₆ octahedron, angles 78 to 102°]", "Te": "6 O at 2.04 Å [TeO₆ octahedron, angles 77 to 102°]", "O": "1 Ta at 2.00 Å, 1 Te at 2.04 Å (Ta–O–Te 102°) and 1 Ba at 2.75 Å"}, "lowest_mixture_of_other_formulas": [{"formula": "Ba2Ta2TeO10", "space_group": "Pbca", "share_of_atoms": 0.521, "formation_energy_eV_per_atom": -2.77, "structure_is_by_analogy": true}, {"formula": "Ba2Ta6O15(TeO3)2", "space_group": "C2/m", "share_of_atoms": 0.215, "formation_energy_eV_per_atom": -2.826, "structure_is_from": "the Materials Project"}, {"formula": "BaTe2O6", "space_group": "Cmcm", "share_of_atoms": 0.188, "formation_energy_eV_per_atom": -1.68, "structure_is_from": "the Materials Project"}, {"formula": "BaTe3O7", "space_group": "P2_1/c", "share_of_atoms": 0.076, "formation_energy_eV_per_atom": -1.562, "structure_is_from": "the Materials Project"}], "energy_above_that_mixture_meV_per_atom": 133}, "structure": {"cell": {"a": 5.446, "c": 11.331}, "sites": [["Ba", "2b", 0, 0, 0], ["Ta", "2c", "1/3", "2/3", 0.25], ["Te", "2d", "2/3", "1/3", 0.25], ["O", "12i", 0.0046, 0.399, 0.15]], "relaxed_in": "r²SCAN", "before_relaxation": {"source": "a calculated one from the Alexandria database", "space_group": "P-31c", "cell": {"a": 5.5, "c": 11.506}, "sites": [["Ba", "2b", 0, 0, 0], ["Ta", "2c", "1/3", "2/3", 0.25], ["Te", "2d", "2/3", "1/3", 0.25], ["O", "12i", 0.0061, 0.3986, 0.1504]]}}, "notes_on_the_results": {"notes": ["Through its 6 O, Ba shares corners with 6 Ta and 6 Te. Through its 6 O, Ta shares edges with 3 Te, and corners with 6 Ba. Through its 6 O, Te shares edges with 3 Ta, and corners with 6 Ba.", "No lower state came from starting with parallel spins.", "Its electrons could fill whole bands, but these overlap the next by at least 1.30 eV.", "By the formula's charges, its Te has a partly filled s shell, so in the real crystal those ions may split into two valences and open a gap. In our tests BaBiO₃, SrBiO₃ and BiO₂ were metals with one Bi site, but had gaps in lower forms with two."]}, "run_times": {"relaxation_and_ground_state": ["The learned potential PET-MAD, first guess at the structure, which DFT may not use (18 atoms): 13 s on 4 vCPUs (AMD EPYC).", "Our DFT code, r²SCAN single point, 4 runs (18 atoms): from 14 s (108 k-points, light settings) to 23 s (108 k-points, spin-polarised, light settings) on 4 vCPUs (AMD EPYC), summing to 76 s.", "Our DFT code, r²SCAN single point (18 atoms, 405 k-points): 10 s on 16 vCPUs (AMD EPYC).", "Our DFT code, r²SCAN relaxation (18 atoms, 196 k-points, 6 steps): 15 s on 16 vCPUs (AMD EPYC).", "Our DFT code, r²SCAN single point with band energies (18 atoms, 196 k-points, bands at 98 k-points): 13 s on 16 vCPUs (AMD EPYC).", "Our DFT code, r²SCAN single point with density of states (18 atoms, 75 k-points, 600-point k-mesh for the density of states): 12 s on 16 vCPUs (AMD EPYC).", "Our DFT code, r²SCAN+SOC single point with density of states (18 atoms, 75 k-points, 600-point k-mesh for the density of states): 33 s on 16 vCPUs (AMD EPYC).", "Together these used 28 vCPU-minutes."]}}